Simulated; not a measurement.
{"formula": "KGaH3BP2O10", "space_group": "C2/c", "property": "phonon spectrum", "method": {"name": "harmonic phonons by finite displacements in r²SCAN", "program": "Our DFT code for the forces and phonopy 4.13 for the interpolation, with our own scripts for the force constants and sums", "known_error": "In our tests of r²SCAN, 11 of 136 crystals with a measured structure had an imaginary mode, and in 7 crystals whose lowest mode was at 20i to 73i cm⁻¹, VASP's lay within 9 cm⁻¹ of it."}, "notes": ["The force constants are from frozen waves at 6 distinct wavevectors, on a superlattice that is at least 13 Å across.", "The LO–TO splitting is from Born charges and ε∞ found by perturbation theory in our DFT code with r²SCAN.", "The optical frequencies at Γ are without the shift of the longitudinal modes.", "The zone's boundary is listed only where a wave doubles the cell.", "The dispersion's lines are in the reciprocal axes of the conventional cell, and run from Γ up to the wave that doubles the primitive cell. A point with * is interpolated, which is least sure for the lowest branches, and can make a real mode imaginary. At ζ = 0 the longitudinal modes have their shift for that direction. Only the lowest and the highest modes are listed, and … stands for the rest.", "A negative frequency is an imaginary one.", "Wavevectors q are in the reciprocal axes of the conventional cell.", "The remaining notes are on the crystal's structure and ground state.", "The gap in r²SCAN is typically 20 to 30% too narrow, by our tests."], "caution": "Some of these results are doubtful; see the notes after them.", "structure": {"cell": {"a": 10.845, "b": 8.169, "c": 9.292, "beta": 116.41}, "sites": [["K", "4e", 0, 0.1313, 0.25], ["Ga", "4c", 0.25, 0.25, 0], ["H", "4d", 0.25, 0.25, 0.5], ["H", "8f", -0.0055, 0.3064, 0.9235], ["B", "4e", 0, 0.5432, 0.25], ["P", "8f", 0.2356, 0.0659, 0.6862], ["O", "8f", 0.063, 0.3559, 0.8966], ["O", "8f", 0.1044, 0.4357, 0.2424], ["O", "8f", 0.1778, 0.0987, 0.1053], ["O", "8f", 0.1812, 0.2085, 0.5651], ["O", "8f", 0.1938, 0.0948, 0.82]], "relaxed_in": "r²SCAN", "starting_structure": "a measured one from the Crystallography Open Database"}, "values": {"has_imaginary_modes": true, "most_imaginary_frequency_cm-1": -478, "most_imaginary_at": "Γ", "highest_frequency_cm-1": 3634, "optical_frequencies_at_gamma_cm-1": [-478, -359, 98, 102, 109, 122, 123, 124, 140, 142, 144, 161, 162, 168, 175, 176, 184, 184, 190, 194, 195, 201, 209, 215, 221, 234, 240, 252, 269, 269, 296, 310, 311, 313, 345, 347, 349, 366, 385, 391, 396, 401, 411, 412, 435, 452, 455, 470, 483, 490, 494, 495, 495, 518, 530, 534, 542, 558, 559, 596, 597, 599, 608, 622, 634, 645, 648, 654, 657, 729, 733, 864, 875, 935, 939, 954, 957, 1001, 1008, 1033, 1035, 1038, 1052, 1058, 1092, 1094, 1110, 1117, 1120, 1132, 1169, 1177, 1183, 1205, 1212, 1222, 1239, 1279, 1285, 1476, 1481, 3619, 3621, 3624, 3625], "highest_longitudinal_frequency_at_gamma_cm-1": 3634, "frequencies_at_zone_boundary_cm-1": {"q = (1, 0, 0)": [-424, -369, 64, 80, 92, 101, 104, 104, 120, 132, 139, 141, 148, 151, 156, 161, 166, 166, 175, 186, 187, 187, 195, 201, 205, 211, 213, 224, 234, 248, 262, 268, 274, 279, 291, 291, 313, 330, 362, 364, 365, 374, 387, 388, 402, 406, 410, 427, 435, 456, 481, 487, 492, 499, 502, 506, 515, 525, 533, 548, 551, 563, 584, 590, 605, 607, 625, 627, 648, 660, 678, 680, 723, 751, 866, 873, 939, 943, 953, 973, 1001, 1029, 1031, 1049, 1051, 1052, 1059, 1083, 1090, 1106, 1128, 1131, 1132, 1172, 1173, 1205, 1212, 1217, 1226, 1268, 1288, 1314, 1476, 1480, 3619, 3627, 3627, 3632], "q = (1/2, 1/2, 1/2)": [-412, -277, 74, 78, 86, 94, 100, 107, 108, 118, 125, 139, 154, 155, 157, 160, 165, 172, 172, 187, 191, 192, 193, 197, 206, 207, 218, 221, 233, 234, 246, 261, 275, 277, 306, 322, 325, 336, 355, 358, 361, 372, 385, 396, 397, 408, 412, 421, 447, 462, 462, 483, 493, 495, 502, 511, 520, 530, 542, 542, 552, 559, 586, 600, 611, 613, 632, 643, 646, 648, 672, 676, 724, 732, 864, 878, 923, 952, 958, 965, 1007, 1012, 1029, 1042, 1043, 1055, 1084, 1096, 1098, 1117, 1133, 1136, 1143, 1147, 1174, 1186, 1206, 1222, 1234, 1259, 1281, 1322, 1477, 1482, 3621, 3622, 3627, 3629], "q = (1/2, 1/2, 0)": [-410, -341, 65, 84, 91, 97, 108, 115, 120, 120, 124, 126, 147, 153, 160, 162, 162, 167, 172, 173, 177, 192, 196, 201, 207, 209, 228, 230, 231, 239, 258, 266, 271, 280, 297, 317, 334, 339, 349, 350, 372, 379, 388, 390, 401, 404, 412, 423, 451, 459, 470, 474, 493, 497, 501, 510, 514, 530, 534, 550, 552, 558, 590, 597, 602, 613, 633, 642, 643, 657, 658, 685, 723, 730, 870, 871, 933, 939, 957, 972, 1006, 1020, 1031, 1035, 1040, 1070, 1076, 1080, 1106, 1113, 1122, 1132, 1148, 1150, 1182, 1185, 1205, 1218, 1239, 1249, 1283, 1315, 1479, 1480, 3621, 3622, 3627, 3629], "q = (1, 0, 1/2)": [-365, -365, 92, 92, 108, 108, 111, 111, 119, 119, 128, 128, 151, 151, 160, 160, 167, 167, 184, 184, 185, 185, 200, 200, 210, 210, 224, 224, 228, 228, 245, 245, 274, 274, 300, 300, 340, 340, 347, 347, 378, 378, 384, 384, 405, 405, 412, 412, 446, 446, 477, 477, 495, 495, 504, 504, 521, 521, 540, 540, 553, 553, 592, 592, 604, 604, 627, 627, 656, 656, 678, 678, 740, 740, 873, 873, 938, 938, 959, 959, 1008, 1008, 1044, 1044, 1052, 1052, 1072, 1072, 1106, 1106, 1126, 1126, 1165, 1165, 1175, 1175, 1213, 1213, 1246, 1246, 1313, 1313, 1478, 1478, 3621, 3621, 3632, 3632], "q = (0, 0, 1/2)": [-306, -306, 64, 64, 79, 79, 101, 101, 118, 118, 127, 127, 146, 146, 157, 157, 161, 161, 185, 185, 190, 190, 195, 195, 207, 207, 224, 224, 234, 234, 273, 273, 287, 287, 324, 324, 345, 345, 353, 353, 371, 371, 383, 383, 414, 414, 424, 424, 458, 458, 482, 482, 490, 490, 503, 503, 522, 522, 544, 544, 556, 556, 597, 597, 607, 607, 638, 638, 655, 655, 662, 662, 731, 731, 869, 869, 936, 936, 973, 973, 1008, 1008, 1033, 1033, 1049, 1049, 1072, 1072, 1121, 1121, 1123, 1123, 1164, 1164, 1187, 1187, 1214, 1214, 1228, 1228, 1294, 1294, 1480, 1480, 3620, 3620, 3625, 3625]}, "dispersion_cm-1": {"(ζ, 0, 0)": {"ζ = 0": [-474, -359, 0, 0, 0, 98, 102, 110, 122, 123, 124, 142, 142, 144, 161, 163, 168, "…", 1481, 3621, 3624, 3625, 3629], "ζ = 1/2*": [-451, -352, 55, 56, 83, 96, 110, 117, 118, 124, 128, 134, 144, 145, 157, "…", 1479, 1479, 3619, 3626, 3628, 3628], "ζ = 1": [-424, -369, 64, 80, 92, 101, 104, 104, 120, 132, 139, 141, 148, 151, 156, "…", 1480, 3619, 3627, 3627, 3632]}, "(0, ζ, 0)": {"ζ = 0": [-478, -158, 0, 0, 0, 98, 102, 109, 122, 124, 124, 140, 144, 144, 162, 168, 168, "…", 1484, 3619, 3621, 3625, 3628], "ζ = 1/2*": [-422, -302, 62, 74, 97, 107, 108, 110, 116, 126, 129, 138, 139, 143, 153, "…", 1482, 3619, 3623, 3627, 3628], "ζ = 1": [-424, -369, 64, 80, 92, 101, 104, 104, 120, 132, 139, 141, 148, 151, 156, "…", 1480, 3619, 3627, 3627, 3632]}, "(0, 0, ζ)": {"ζ = 0": [-359, -262, 0, 0, 0, 98, 102, 109, 122, 123, 131, 142, 144, 144, 161, 165, 168, "…", 1481, 3619, 3621, 3624, 3625], "ζ = 1/4*": [-343, -274, 35, 41, 69, 95, 98, 99, 116, 117, 128, 137, 142, 146, 160, "…", 1481, 3620, 3621, 3625, 3625], "ζ = 1/2": [-306, -306, 64, 64, 79, 79, 101, 101, 118, 118, 127, 127, 146, 146, 157, 157, 161, 161, 185, 185, 190, 190, 195, 195, 207, 207, 224, 224, 234, 234, "…", 1228, 1228, 1294, 1294, 1480, 1480, 3620, 3620, 3625, 3625]}}, "density_of_states": {"bin_width_cm-1": 200, "percent_of_modes": [20, 19, 18, 9, 6, 15, 6, 2, 0, 0, 0, 0, 0, 0, 0, 0, 0, 0, 4], "percent_imaginary": 1.9}, "mean_frequency_cm-1": null, "zero_point_energy_meV_per_atom": null, "vibrational_entropy_J_per_K_mol_atoms": null, "isochoric_heat_capacity_J_per_K_mol_atoms": null}, "ground_state": {"method": "r²SCAN", "program": "our DFT code", "energy_above_hull_meV_per_atom": 0, "magnetic_order": "none"}, "notes_on_the_results": {"notes": ["There are imaginary modes at 6 of the 6 wavevectors that were calculated. The lowest calculated mode is 478i cm⁻¹ at Γ. It has 58% of its kinetic energy on H, 23% on P and 13% on O. H moves furthest. So the crystal would distort at 0 K, unless zero-point motion prevents it. Heat can make such a structure stable, which harmonic phonons can't show.", "The sums over the modes don't count as values, since they need every mode to be real. With every imaginary mode, which is 1.9% of all, taken as a real one of the same size, the sums over the zone give a mean frequency of 688 cm⁻¹, a zero-point energy of 127.9 meV per atom, and at 298 K an entropy of 13.4 and a heat capacity of 14.1 J/(K·mol of atoms). The lowest gap in the spectrum runs from 563 to 584 cm⁻¹."]}, "run_times": {"this_property": ["Our DFT code, r²SCAN single point, 257 runs: from 11 s (36 atoms, 4×4×4 k-mesh) to 54 s (72 atoms, 32 k-points) on 16 vCPUs, summing to 1.8 h.", "Our DFT code, r²SCAN DFPT permittivity and Born charges with their ground state (36 atoms, 32 k-points, further k-points of its own for the field's response): 26 s on 16 vCPUs (AMD EPYC).", "phonopy, phonon spectrum and thermal properties from given force constants (36 atoms): 46 s on 4 vCPUs (Intel Xeon).", "phonopy, phonon density of states from given force constants (36 atoms): 11 s on 4 vCPUs (Intel Xeon).", "phonopy, phonon dispersion from given force constants (36 atoms): 3 s on 4 vCPUs (Intel Xeon).", "Together these used 30 vCPU-hours."]}}